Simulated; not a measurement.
{"material": "amorphous C₇₂Si₂₈ at 2.176 g/cm³", "nominal_atomic_percent": {"C": 72.0, "Si": 28.0}, "how_its_cells_were_made": "Learned potentials (NEPs) cooled 6 melts of about 100 atoms (starting temperature 3700 to 4000 K) at 8.4 to 140 K/ps, at the stated density. Of several coolings of each, the amorphous one of lowest energy was annealed by the learned potential PET-MAD. The amorphous ones were 4 from NEP89. VASP, in r²SCAN+rVV10 without spin, then relaxed each glass's atoms at 0 K. Springs hindered gas molecules from forming while it was hot. The density is an input. So fast a quench leaves far more dangling bonds than a real film has, and the composition may really crystallise or unmix.", "cells": 4, "density": {"method": "It's an input.", "g_per_cm3": 2.18}, "pressure": {"method": "The static pressure at that density, in r²SCAN+rVV10 by our DFT code.", "known_error": "It was within 1.5 GPa of VASP's in 19 films. It depends on the quench, and isn't a prediction of a deposited film's stress.", "gpa": -2.3}, "thermal_conductivity": {"method": "Calculated by the harmonic theory of Allen and Feldman, in r²SCAN+rVV10 without spin, by our plane-wave PAW DFT code. That relaxed each cell's atoms again at its volume, to 0.003 eV/Å, and found its force constants by perturbation theory, at 500 eV and the k-point (¼, ¼, ¼). They were interpolated to 4×4×4 wavevectors. The long-ranged forces of the Born charges are left out in every cell, where the filled and empty levels at that k-point, which may be a defect's, lie within 0.5 eV, and the levels there are smeared by 0.05 eV. A mode's diffusivity sums its couplings to the others by the heat flux, and we gave that sum's delta function a Gaussian's standard deviation of 1.9 to 2 meV, which is four spacings of the lower half of the modes. The modes have Bose–Einstein statistics, and the structure is frozen at every temperature. Anharmonicity, the long free paths of sound waves, any electrons' heat and a film's interfaces are left out.", "known_error": "It failed its check, and can read far too low. For 17 films of silicon nitride, silicon and carbon at room temperature, it gave a median 0.7 of the measured value, and 0.4 to 1.0 for eight in ten. It told them apart no better than one constant does. Hydrogenated silicon came out at a third of the measured value, and a bulk diamond-like carbon at under a tenth. Three carbon films read 0.8 to 1.5 at room temperature, and 0.4 to 0.9 at 100 K.", "numerical_tests": "In tests on ten networks' cells, more k-points moved the value at 300 K by 1% or less, and the Born charges' forces by up to 3%. Twice the atoms raised silicon's by 11%. VASP's force constants, with our own sum, agreed within about 1% in one cell.", "cautions": ["Some of these results are doubtful; see the notes after them."], "at_300_k_w_per_m_k": 1.01, "its_standard_error_over_the_cells": 0.03, "by_cell_at_300_k_w_per_m_k": {"1": 1.04, "2": 1.09, "3": 0.984, "4": 0.944}, "thermal_diffusivity_at_300_k_mm2_per_s": 0.598, "by_temperature_w_per_m_k": {"100 K": 0.401, "150 K": 0.626, "200 K": 0.796, "250 K": 0.921, "300 K": 1.01, "400 K": 1.14, "500 K": 1.21, "600 K": 1.25}, "notes_on_the_results": {"cautions": ["In cells 1, 2 and 3, halving or doubling the Gaussian changes the value at 100 K by 11 to 14%."]}}, "minimum_thermal_conductivity": {"method": "Cahill and Pohl's formula, for comparison, with the speeds of sound from Voigt's averages of VASP's r²SCAN+rVV10 elastic constants. For those a learned potential proposed how the ions follow a strain.", "known_error": "For 17 films, the value at 300 K was a median 0.75 of the measured one, and 0.55 to 1.5 for eight in ten. It told them apart no better than one constant does.", "longitudinal_and_transverse_speeds_km_per_s": [9.53, 5.6], "at_300_k_w_per_m_k": 1.5, "at_high_temperature_w_per_m_k": 2.1}, "thermodynamics": {"method": "Our harmonic sums over the same r²SCAN+rVV10 modes of our DFT code, at constant volume.", "known_error": "They weren't checked against measurements. They leave out anharmonicity, expansion, the glass transition and the configurational entropy.", "heat_capacity_j_per_g_k": {"100 K": 0.203, "150 K": 0.37, "200 K": 0.526, "250 K": 0.663, "300 K": 0.78, "400 K": 0.963, "500 K": 1.09, "600 K": 1.19}, "vibrational_entropy_at_300_k_j_per_k_and_mole_of_atoms": 10.0, "zero_point_energy_mev_per_atom": 126.0}, "vibrations": {"method": "Our sums over the same harmonic r²SCAN+rVV10 modes and Allen–Feldman diffusivities of our DFT code, with the cells pooled. A participation ratio is 1 where all atoms share a mode's energy equally.", "known_error": "They weren't checked against measurements. In four cells of various glasses, VASP's wavenumbers agreed within about 5 cm⁻¹ (root mean square). So small a cell describes the lowest band poorly, and overstates a localised mode's participation ratio.", "columns": ["per cent of the modes", "their mean diffusivity in mm²/s", "per cent of the conductivity at 300 K", "their mean participation ratio at Γ"], "by_wavenumber_per_cm": {"0 to 200": [9.3, 1.077, 31.2, 0.3], "200 to 400": [21.5, 0.701, 41.2, 0.39], "400 to 600": [20.2, 0.45, 19.1, 0.38], "600 to 800": [17.3, 0.259, 6.3, 0.28], "800 to 1000": [9.9, 0.186, 1.6, 0.18], "1000 to 1200": [6.6, 0.137, 0.4, 0.18], "1200 to 1400": [8.2, 0.064, 0.1, 0.14], "1400 to 1600": [5.8, 0.044, 0.0, 0.1], "1600 to 1800": [0.7, 0.003, 0.0, 0.03], "1800 to 2000": [0.5, 0.0, 0.0, 0.02], "2000 to 2200": [0.2, 0.0, 0.0, 0.02]}}, "notes_on_the_results": {"remarks": ["2 of the 6 melts ended with crystallites or stacked layers, and are left out."]}, "run_times": ["r²SCAN+rVV10 relaxation, perturbation theory and Allen–Feldman sums in our DFT code, 4 runs (100 atoms): 441 to 508 s each on 16 vCPUs (AMD EPYC)."]}